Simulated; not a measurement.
{"formula": "Zn2(O2)F4", "space_group": "C2/m", "property": "refractive index and optical absorption", "method": {"name": "r²SCAN+rVV10 by independent particles, moved to HSE06's gap, without excitons, local fields, phonons or spin–orbit coupling", "program": "dft", "known_error": "We have no test on magnets, and in our tests on 54 other crystals with direct gaps over 1.2 eV, it missed the refractive index measured below the gap by 3% on average."}, "notes": ["In a magnet one shift for all transitions is crude, and those within an ion's own shell, which colour many such crystals, are missing. Local fields would lower the index and the absorption most for light polarised perpendicular to its layers. In our tests on four layered semiconductors, that index less the one within the layers was 0.2 to 0.6 too high, so a large birefringence may be half the real one, and a small one many times too small or of the wrong sign.", "Local fields, which are strong in an O–O pair, would lower the index most along its bond, and can halve the birefringence.", "The onsets share the error of HSE06's gap. We have no test on such magnets, and in our tests on 44 magnetic insulators of 3d metals HSE06 missed the measured gap by 0.7 eV on average.", "The remaining notes are on the crystal's structure and ground state.", "Where the moments lie on non-metals, the gap in r²SCAN+rVV10 can be far narrower than a hybrid functional's.", "r²SCAN+rVV10 can choose the wrong magnetic order, or give one to a crystal that really has none."], "caution": "Some of these results are doubtful; see the notes after them.", "values": {"refractive_index_at_long_wavelengths": 1.4, "electronic_permittivity": 1.97, "refractive_index_at_589_nm": 1.41, "refractive_index_at_589_nm_by_polarisation": {"at 10° from a": 1.36, "along b": 1.4, "nearly perpendicular to the ab plane": 1.48}, "birefringence_at_long_wavelengths": 0.117, "birefringence_at_589_nm": 0.122, "abbe_number": 70, "onset_of_direct_absorption_at_1_per_μm_eV": 5.08, "onset_above_band_gap_eV": 0.07, "onset_of_direct_absorption_at_10_per_μm_eV": 5.12, "direct_absorption_at_589_nm_per_μm": 0, "efficiency_of_an_ideal_solar_cell_0.5_μm_thick_by_direct_absorption_percent": 0.0}, "structure": {"cell": {"a": 14.759, "b": 3.101, "c": 5.385, "beta": 79.15}, "sites": [["Zn", "4i", 0.2478, 0, 0.2507], ["O", "4i", 0.0178, 0, 0.3896], ["F", "4i", 0.1838, 0, 0.6203], ["F", "4i", 0.3175, 0, 0.8847]], "relaxed_in": "r²SCAN+rVV10", "starting_structure": "a calculated one from the Alexandria database"}, "ground_state": {"method": "r²SCAN+rVV10", "program": "dft", "energy_above_hull_meV_per_atom": 93, "magnetic_order": "antiferromagnetic"}, "notes_on_the_results": {"notes": ["Every transition is moved up by 1.82 eV, which makes the least direct gap 5.05 eV, as in HSE06. The band gap in HSE06 is 5.01 eV, and without phonons nothing is absorbed between the two.", "The transition across r²SCAN+rVV10's least direct gap is forbidden or nearly so: its Kane energy 2|p|²/m is under 0.01 eV. No transition at that point up to 3.0 eV higher has a mean Kane energy of 1 eV. But absorption is strong just above that gap, so the transition across the least direct gap doesn't describe the edge.", "Some polarisation reaches 1 per μm at 5.07 eV, but from 5.30 to 6.87 eV none does, and only at 8.11 eV do they all. The first polarisation lies along b and the last at 25° from a, 89° apart. In between, the strongest absorption falls back to 0.00 per μm, at 5.42 eV.", "Up to 12 eV, the mean ε₂, smoothed, has peaks of 0.47 at 5.2 eV, 0.16 at 7.4 eV and 4.3 at 9.6 eV.", "A weaker band lies below the main absorption, and the onset at 1 per μm may be either's."]}, "run_times": {"this_property": ["HSE06 single point with band energies (16 atoms, 24 k-points, bands at 4 k-points, spin-polarised): 29 s on 16 vCPUs (AMD EPYC).", "r²SCAN+rVV10 single point with independent-particle optics, 2 runs (16 atoms, 168 k-points, spin-polarised): 31 s (1 k-point for the optics, 27 empty bands) and 11 min (51 empty bands) on 16 vCPUs (AMD EPYC).", "Together these used 3.1 vCPU-hours."]}}